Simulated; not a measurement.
{"formula": "ZrTiN2", "space_group": "P4/mmm", "property": "dilute substitutional solute", "of": {"solute": "P"}, "method": {"name": "r²SCAN supercell, relaxed in a fixed cell and corrected for its strain", "program": "dft", "known_error": "In pure non-magnetic metals, plain r²SCAN missed 22 measured heats of solution by 0.13 eV on average and up to 0.5, 32 changes of volume by 0.6 Å³ and up to 3.8, with transition metals' the worst, and 18 bindings with a vacancy by 0.07 eV and up to 0.2, and all three heats at saturation were 0.3 to 0.7 eV too high; no compound was checked."}, "notes": ["One atom of P took the place of one of N or Zr or Ti in a supercell of 68 atoms that repeats every 9.4 Å, and the atoms were relaxed in the fixed cell. Each of four unlike sites was calculated.", "No site between the atoms was calculated. Each relaxation kept its starting symmetry, so a lower form with less would have been missed. Zero-point motion and the entropy of vibrations are left out.", "An element's sites are numbered in the order in which the structure lists them."], "caution": "Some of these results are doubtful; see the notes after them.", "structure": {"cell": {"a": 3.141, "c": 4.427}, "sites": [["Zr", "1a", 0, 0, 0], ["Ti", "1d", 0.5, 0.5, 0.5], ["N", "1b", 0, 0, 0.5], ["N", "1c", 0.5, 0.5, 0]], "relaxed_in": "r²SCAN", "starting_structure": "an ordered model of a disordered alloy, made by putting other elements into a structure from the Materials Project or the Crystallography Open Database and relaxing it with the learned potential PET-OMat"}, "values": {"replaces": "N", "site": ["N", "1b", 0, 0, 0.5], "heat_of_solution_from_its_element_eV": 0.05, "chemical_potential_of_the_replaced_atom_for_that_heat_from_its_element_eV": -2.92, "heat_of_solution_at_saturation_eV": 2.18, "change_of_volume_Å3_per_solute_atom": 11.8}, "ground_state": {"method": "r²SCAN", "program": "dft", "energy_above_hull_meV_per_atom": 87, "magnetic_order": "none"}, "notes_on_the_results": {"notes": ["Its heat of solution on N1 is 0.05 eV, counted from black P (space group Cmce; measured enthalpies usually start from red P or else from white P, which lies higher). That is for the growth of the host that favours the solute most, with a chemical potential, counted from the element at 0 K, of −2.92 eV for N, in equilibrium with solid ZrN from our own calculations and solid Ti₆N₅ from Alexandria. It would be 1.40 eV on N2, 3.58 eV on Zr and 3.81 eV on Ti, in the growth that favours each. So those differences aren't site preferences. In a growth in which the host is poorest in N, the P prefers the site of N1 to that of Zr by 5.42 eV. In a growth in which the host is poorest in Zr, the P prefers the site of N1 to that of Zr by 1.64 eV. In a growth in which the host is poorest in Ti, the P prefers the site of N1 to that of Zr by 1.64 eV. At saturation the heat on N1 is 2.18 eV, with chemical potentials, counted from the elements at 0 K, of −0.24 eV for P and −1.03 eV for N, in equilibrium with solid TiN from the Materials Project and solid ZrP from the Materials Project. The higher that is, the less dissolves. The host lies 87 meV per atom above its competing phases, which set the chemical potentials. Its own atoms' are on average that much higher, and one element's may be several times that, which would shift the heats.", "Relaxing moves the nearest atoms: 2 Zr by 0.19 Å outwards on average; 4 Ti by 0.17 Å outwards on average. By the cell's stress and the host's bulk modulus, each atom of P would swell the crystal by 11.8 Å³, or 108% of a mean atom's volume. For the fixed cell's strain, 0.10 eV has been taken off its energy there. For so large a misfit, larger cells changed the heats by up to 0.2 eV in our tests. No moment was put on the solute.", "The remaining notes are on the crystal's structure and ground state.", "Another structure of this formula, one from the Materials Project in space group R-3m, lies 27 meV per atom below the crystal."]}, "run_times": {"this_property": ["Choice of a supercell: 3 s on 16 vCPUs (AMD EPYC).", "r²SCAN single point, 11 runs: from 17 s (4 atoms, 3,570 k-points) to 3.5 min (68 atoms, 210 k-points) on 16 vCPUs (AMD EPYC), summing to 16 min.", "r²SCAN relaxation in a fixed cell, 8 runs (68 atoms, 3×3×3 k-mesh): from 26 s (5 steps) to 56 s (6 steps) on 16 vCPUs (AMD EPYC), summing to 6.0 min.", "Together these used 6.0 vCPU-hours.", "Its runs, timed or not, include those on the perfect crystal, but not any shared ones behind its elements' energies and its competing phases."]}}